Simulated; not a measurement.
{"formula": "NaPO3NH3", "space_group": "P6_3", "property": "phonon spectrum", "method": {"name": "harmonic phonons by finite displacements in r²SCAN", "program": "The DFT code for the forces and phonopy 4.13 for the dynamical matrices, with our own scripts for the force constants, their interpolation and the sums", "known_error": "In our tests of r²SCAN on insulators without moments, the highest optical frequency at Γ, without any longitudinal shift, was typically 1.3% from the measured one (91 crystals) and the entropy at 298 K 1.2% (62), with nine in ten within about 6 and 4%, but one soft polar mode was 30% too low. Those tests had phonopy's usual interpolation, and not this one, which hasn't been tested against measurement. It's least sure for the softest sound waves, which it can make too stiff or too soft, and so for the displacements, above all in layers, chains or molecules."}, "notes": ["The force constants are from frozen waves at 4 distinct wavevectors, on a superlattice that is at least 11 Å across.", "The LO–TO splitting is from Born charges and ε∞ found by perturbation theory with r²SCAN.", "The optical frequencies at Γ are without the shift of the longitudinal modes.", "The sums over the modes are given whether or not the crystal survives to each temperature, and leave out anharmonicity and thermal expansion.", "An instability between the calculated wavevectors could be missed, as could a weak one to a uniform strain.", "The Debye temperature is that of a Debye spectrum with the same mean frequency, and can lie far from the usual one, which rests on the sound waves.", "The remaining notes are on the crystal's structure and ground state.", "The gap in r²SCAN is typically 20 to 30% too narrow, by our tests."], "values": {"has_imaginary_modes": false, "highest_frequency_cm-1": 3127, "optical_frequencies_at_gamma_cm-1": [127, 127, 157, 169, 169, 176, 181, 203, 203, 214, 214, 214, 237, 237, 260, 368, 368, 377, 377, 490, 495, 501, 501, 507, 507, 582, 603, 691, 717, 989, 1009, 1050, 1050, 1050, 1050, 1142, 1142, 1160, 1160, 1488, 1504, 1657, 1657, 1662, 1662, 3029, 3048, 3048, 3050, 3050, 3085], "highest_longitudinal_frequency_at_gamma_cm-1": 3127, "frequencies_at_zone_boundary_cm-1": {"A": [90, 90, 92, 92, 117, 117, 186, 186, 191, 191, 191, 191, 209, 209, 235, 235, 239, 239, 373, 373, 373, 373, 502, 502, 504, 504, 516, 516, 596, 596, 723, 723, 1010, 1010, 1048, 1048, 1050, 1050, 1145, 1145, 1162, 1162, 1502, 1502, 1652, 1652, 1667, 1667, 3048, 3048, 3050, 3050, 3074, 3074], "L": [100, 100, 116, 116, 152, 152, 169, 169, 183, 183, 190, 190, 208, 208, 222, 222, 275, 275, 368, 368, 372, 372, 500, 500, 503, 503, 509, 509, 606, 606, 706, 706, 990, 990, 1050, 1050, 1051, 1051, 1158, 1158, 1189, 1189, 1498, 1498, 1655, 1655, 1662, 1662, 3040, 3040, 3052, 3052, 3096, 3096], "M": [109, 109, 112, 124, 142, 144, 163, 169, 173, 176, 182, 185, 202, 224, 237, 244, 246, 264, 363, 373, 384, 400, 491, 493, 495, 505, 512, 514, 602, 609, 698, 705, 987, 993, 1046, 1046, 1056, 1057, 1147, 1157, 1174, 1222, 1494, 1499, 1656, 1657, 1658, 1662, 3035, 3042, 3051, 3053, 3106, 3106]}, "dispersion_cm-1": {"(ζ, 0, 0)": {"ζ = 0": [0, 0, 0, 127, 127, 157, 169, 169, 176, 181, 203, 204, 214, 214, 237, 237, 258, 260, 368, 368, 377, 418, 490, 495, 501, 507, 507, 517, 582, 603, 691, 717, 989, 1009, 1050, 1050, 1050, 1052, 1142, 1142, 1160, 1232, 1488, 1504, 1657, 1657, 1662, 1666, 3029, 3048, 3048, 3049, 3085, 3127], "ζ = 1/4*": [60, 64, 105, 133, 135, 152, 164, 167, 172, 174, 188, 200, 213, 215, 238, 241, 251, 262, 365, 372, 379, 409, 490, 493, 499, 508, 510, 513, 592, 607, 694, 712, 988, 1001, 1047, 1048, 1054, 1055, 1145, 1151, 1165, 1228, 1491, 1502, 1656, 1657, 1662, 1662, 3032, 3045, 3048, 3053, 3092, 3120], "ζ = 1/2": [109, 109, 112, 124, 142, 144, 163, 169, 173, 176, 182, 185, 202, 224, 237, 244, 246, 264, 363, 373, 384, 400, 491, 493, 495, 505, 512, 514, 602, 609, 698, 705, 987, 993, 1046, 1046, 1056, 1057, 1147, 1157, 1174, 1222, 1494, 1499, 1656, 1657, 1658, 1662, 3035, 3042, 3051, 3053, 3106, 3106]}, "(ζ, ζ, 0)": {"ζ = 0": [0, 0, 0, 127, 127, 157, 169, 169, 176, 181, 203, 204, 214, 214, 237, 237, 258, 260, 368, 368, 377, 418, 490, 495, 501, 507, 507, 517, 582, 603, 691, 717, 989, 1009, 1050, 1050, 1050, 1052, 1142, 1142, 1160, 1232, 1488, 1504, 1657, 1657, 1662, 1666, 3029, 3048, 3048, 3049, 3085, 3127], "ζ = 1/3*": [119, 121, 121, 132, 135, 135, 160, 160, 175, 175, 187, 204, 204, 214, 235, 242, 242, 259, 358, 380, 391, 391, 492, 492, 492, 508, 508, 518, 606, 606, 701, 701, 989, 989, 1043, 1051, 1051, 1059, 1153, 1169, 1169, 1214, 1497, 1497, 1655, 1658, 1658, 1661, 3038, 3038, 3051, 3064, 3101, 3101], "ζ = 1/2": [109, 109, 112, 124, 142, 144, 163, 169, 173, 176, 182, 185, 202, 224, 237, 244, 246, 264, 363, 373, 384, 400, 491, 493, 495, 505, 512, 514, 602, 609, 698, 705, 987, 993, 1046, 1046, 1056, 1057, 1147, 1157, 1174, 1222, 1494, 1499, 1656, 1657, 1658, 1662, 3035, 3042, 3051, 3053, 3106, 3106]}, "(0, 0, ζ)": {"ζ = 0": [0, 0, 0, 127, 127, 157, 169, 169, 177, 203, 203, 205, 214, 214, 214, 237, 237, 260, 368, 368, 377, 377, 490, 501, 501, 507, 507, 541, 583, 603, 717, 729, 1009, 1011, 1050, 1050, 1050, 1050, 1142, 1142, 1160, 1160, 1499, 1504, 1657, 1657, 1662, 1662, 3048, 3048, 3049, 3049, 3065, 3085], "ζ = 1/4*": [49, 51, 65, 117, 118, 148, 171, 181, 181, 197, 200, 206, 210, 215, 220, 225, 245, 252, 370, 370, 376, 376, 498, 501, 502, 505, 506, 533, 588, 602, 719, 727, 1009, 1011, 1049, 1049, 1050, 1051, 1140, 1152, 1152, 1165, 1500, 1503, 1653, 1656, 1663, 1667, 3048, 3049, 3049, 3050, 3067, 3082], "ζ = 1/2": [90, 90, 92, 92, 117, 117, 186, 186, 191, 191, 191, 191, 209, 209, 235, 235, 239, 239, 373, 373, 373, 373, 502, 502, 504, 504, 516, 516, 596, 596, 723, 723, 1010, 1010, 1048, 1048, 1050, 1050, 1145, 1145, 1162, 1162, 1502, 1502, 1652, 1652, 1667, 1667, 3048, 3048, 3050, 3050, 3074, 3074]}}, "density_of_states": {"bin_width_cm-1": 200, "percent_of_modes": [22, 18, 12, 7, 3, 14, 1, 4, 7, 0, 0, 0, 0, 0, 0, 11]}, "mean_frequency_cm-1": 911, "mean_frequency_by_element_cm-1": {"Na": 190, "P": 619, "O": 484, "N": 697, "H": 1748}, "debye_temperature_of_the_mean_frequency_K": 1748, "widest_gap_cm-1": 1361, "branch_groups": [{"branches": 18, "range_cm-1": [0, 275], "kinetic_energy_percent": {"O": 44, "Na": 33, "P": 12}}, {"branches": 4, "range_cm-1": [358, 418], "kinetic_energy_percent": {"O": 46, "N": 36, "H": 15}}, {"branches": 6, "range_cm-1": [489, 541], "kinetic_energy_percent": {"O": 62, "P": 16, "N": 12}}, {"branches": 2, "range_cm-1": [582, 609], "kinetic_energy_percent": {"H": 83, "O": 11}}, {"branches": 2, "range_cm-1": [691, 729], "kinetic_energy_percent": {"N": 40, "P": 40, "O": 10}}, {"branches": 2, "range_cm-1": [987, 1011], "kinetic_energy_percent": {"O": 90}}, {"branches": 4, "range_cm-1": [1043, 1059], "kinetic_energy_percent": {"H": 74, "O": 14, "N": 11}}, {"branches": 4, "range_cm-1": [1140, 1232], "kinetic_energy_percent": {"O": 45, "P": 43, "H": 11}}, {"branches": 2, "range_cm-1": [1488, 1504], "kinetic_energy_percent": {"H": 87, "N": 13}}, {"branches": 4, "range_cm-1": [1652, 1668], "kinetic_energy_percent": {"H": 97}}, {"branches": 6, "range_cm-1": [3029, 3127], "kinetic_energy_percent": {"H": 93}}], "zero_point_energy_meV_per_atom": 169.5, "vibrational_free_energy_meV_per_atom": {"50 K": 169, "100 K": 168, "200 K": 163, "298 K": 152, "600 K": 94, "1000 K": -24}, "vibrational_entropy_J_per_K_mol_atoms": {"50 K": 0.7, "100 K": 3.1, "200 K": 8.3, "298 K": 12.7, "600 K": 23.3, "1000 K": 33.1}, "isochoric_heat_capacity_J_per_K_mol_atoms": {"50 K": 1.8, "100 K": 5.4, "200 K": 9.8, "298 K": 12.6, "600 K": 17.6, "1000 K": 20.7}, "isochoric_specific_heat_at_298_K_J_per_g_K": 0.95, "mean_on_site_force_constant_N_per_m": {"Na": 53, "P": 1032, "O": 343, "N": 852, "H": 237}, "rms_displacement_along_one_axis_at_298_K_Å": {"Na": 0.112, "P": 0.085, "O": 0.107, "N": 0.098, "H": 0.15}, "rms_displacement_along_one_axis_at_0_K_Å": {"Na": 0.065, "P": 0.045, "O": 0.063, "N": 0.06, "H": 0.125}, "rms_displacement_by_axis_at_298_K_Å": {"Na": {"c": 0.107, "perpendicular to c": 0.115}, "P": {"c": 0.095, "perpendicular to c": 0.079}, "O": {"c": 0.118, "perpendicular to c": 0.101}, "N": {"c": 0.098, "perpendicular to c": 0.097}, "H": {"c": 0.149, "perpendicular to c": 0.15}}}, "structure": {"cell": {"a": 5.743, "c": 5.995}, "sites": [["Na", "2a", 0, 0, 0], ["P", "2b", "1/3", "2/3", 0.1901], ["O", "6c", 0.1495, 0.3739, 0.2485], ["N", "2b", "1/3", "2/3", 0.8923], ["H", "6c", 0.1549, 0.6473, 0.8314]], "relaxed_in": "r²SCAN", "starting_structure": "a calculated one from the Materials Project"}, "ground_state": {"method": "r²SCAN", "program": "dft", "energy_above_hull_meV_per_atom": 0, "magnetic_order": "none"}, "notes_on_the_results": {"notes": ["For the interpolation, each force constant, apart from the dipoles' part, which is summed by Ewald's method, is shared among its pair's periodic images, with weights that fall as the seventh power of their distance, and the shares are then adjusted to meet Born and Huang's conditions of rotational invariance and zero stress. That leaves the modes at the superlattice's own wavevectors as they were calculated.", "The zone's boundary is listed only where a wave doubles the cell. The softest mode there has 48% of its kinetic energy on O, 23% on P and 19% on Na, and moves the atoms mostly perpendicular to c.", "The dispersion's lines are in the reciprocal axes of the conventional cell, and run from Γ up to the wave that doubles the primitive cell. A point with * is interpolated, which is least sure for the lowest branches, and can make a real mode imaginary, or an imaginary one real. At ζ = 0 the longitudinal modes have their shift for that direction."]}, "run_times": {"this_property": ["r²SCAN single point, 19 runs (18 atoms, 4×4×4 k-mesh): 11 to 20 s each on 4 vCPUs, summing to 4.4 min.", "r²SCAN single point, 63 runs (36 atoms, 32 k-points): 7 to 15 s each on 16 vCPUs, summing to 11 min.", "r²SCAN DFPT permittivity and Born charges with their ground state (18 atoms, 4×4×4 k-mesh, further k-points of its own for the field's response): 8 s on 16 vCPUs (AMD EPYC).", "phonopy, phonon spectrum and thermal properties from given force constants (18 atoms): 19 s on 4 vCPUs (Intel Xeon).", "phonopy, phonon spectrum and thermal properties from given force constants (18 atoms): 52 s on 1 vCPU (Intel Xeon).", "phonopy, phonon density of states from given force constants (18 atoms): 22 s on 1 vCPU (Intel Xeon).", "phonopy, phonon dispersion from given force constants (18 atoms): 1 s on 1 vCPU (Intel Xeon).", "Together these used 3.3 vCPU-hours."]}}